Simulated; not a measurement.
{"formula": "In2ZrBr6", "space_group": "P4/mnc", "property": "Seebeck coefficient against doping and temperature", "of": {"carriers": "electrons"}, "method": {"name": "Boltzmann equation at a constant relaxation time, on HSE06's bands with spin–orbit coupling, as our own script fitted them to its levels and r²SCAN's", "program": "The DFT code and BoltzTraP2 26.3.1", "known_error": "In our only tests with gaps over 1 eV in r²SCAN, on three oxides and TiCoSb, whose gaps reach 2.2 eV, it fell short of all 14 measured coefficients, typically by a third. Our checks add no k-points between the lines that a note describes, so a value can occasionally be off by several times what they show, above all where many bands cross near an edge, as in a supercell."}, "notes": ["Each mass is that of one parabolic band with as many electrons and the same conductivity or Seebeck coefficient.", "The values without an axis are for grains of all orientations side by side.", "While one sign of carrier conducts, the coefficient depends on how the relaxation time changes with energy, and not on its length. The second set of values has scattering in proportion to the density of states, which in doped crystals missed measurements by more, nearly always falling short, and sometimes had the wrong sign.", "The highest power factor is sought among the dopings of 10¹⁷ to 10²¹ per cm³ that give the coefficient the carriers' own sign, and leave the Fermi level within 0.5 eV of the gap.", "Doping only moves the Fermi level in the static crystal's bands, which is crude at 10²¹ per cm³. Phonon drag and polarons are left out, and whether the crystal can be so doped or so heated isn't calculated.", "The remaining notes are on the crystal's structure and ground state.", "A real form can lie above another if it is made at high pressure or temperature. DFT can also misrank two forms, as r²SCAN puts rutile above anatase, and hcp Co above bcc.", "The gap of a halide in r²SCAN+rVV10 is typically 25 to 35% too narrow, by our tests."], "values": {"net_doping_per_cm3": [1e+18, 1e+19, 1e+20, 1e+21], "seebeck_coefficient_microvolt_per_K": {"300 K": [-594, -398, -212, -77], "600 K": [-696, -498, -303, -128], "900 K": [-747, -549, -352, -162]}, "seebeck_coefficient_with_scattering_by_density_of_states_microvolt_per_K": {"300 K": [-516, -320, -144, -14], "600 K": [-619, -421, -228, -59], "900 K": [-678, -480, -283, -99]}, "seebeck_coefficient_by_axis_microvolt_per_K": {"a": {"300 K": [-598, -401, -217, -88], "600 K": [-710, -512, -318, -144], "900 K": [-762, -563, -366, -176]}, "c": {"300 K": [-591, -394, -207, -63], "600 K": [-680, -482, -286, -104], "900 K": [-727, -528, -331, -140]}}, "conductivity_over_relaxation_time_1e18_per_ohm_m_s": {"300 K": [0.018, 0.18, 1.8, 15], "600 K": [0.015, 0.15, 1.5, 12], "900 K": [0.011, 0.11, 1.1, 9.4]}, "conductivity_over_relaxation_time_by_axis_1e18_per_ohm_m_s": {"a": {"300 K": [0.014, 0.14, 1.4, 12], "600 K": [0.012, 0.12, 1.2, 11], "900 K": [0.0098, 0.098, 0.97, 8.7]}, "c": {"300 K": [0.027, 0.27, 2.6, 20], "600 K": [0.02, 0.2, 2.0, 15], "900 K": [0.014, 0.14, 1.4, 11]}}, "fermi_level_above_the_conduction_band_bottom_eV": {"300 K": [-0.11, -0.05, 0.02, 0.14], "600 K": [-0.28, -0.17, -0.04, 0.11], "900 K": [-0.49, -0.31, -0.13, 0.07]}, "conductivity_mass_in_electron_masses": {"300 K": [1.5, 1.6, 1.6, 1.9], "600 K": [1.9, 1.9, 1.9, 2.4], "900 K": [2.5, 2.5, 2.5, 3.0]}, "seebeck_mass_in_electron_masses": {"300 K": [2.2, 2.2, 2.3, 2.7], "600 K": [2.4, 2.4, 2.4, 2.4], "900 K": [2.4, 2.4, 2.4, 2.3]}, "highest_power_factor_over_relaxation_time_1e10_W_per_m_K2_s": {"300 K": 9.7, "600 K": 21, "900 K": 25}, "doping_at_that_power_factor_per_cm3": {"300 K": 4e+20, "600 K": 6e+20, "900 K": 8e+20}, "seebeck_coefficient_at_that_power_factor_microvolt_per_K": {"300 K": -127, "600 K": -165, "900 K": -184}, "gap_of_these_bands_eV": 2.88}, "structure": {"cell": {"a": 7.206, "c": 10.891}, "sites": [["In", "4d", 0, 0.5, 0.25], ["Zr", "2a", 0, 0, 0], ["Br", "4e", 0, 0, 0.2424], ["Br", "8h", 0.1943, 0.3071, 0]], "relaxed_in": "r²SCAN+rVV10", "starting_structure": "a calculated one from the Materials Project"}, "ground_state": {"method": "r²SCAN+rVV10", "program": "dft", "energy_above_hull_meV_per_atom": 6, "magnetic_order": "none"}, "notes_on_the_results": {"notes": ["The bands are r²SCAN's, corrected by a fit to HSE06's own levels at 34 k-points. Near the edges the fit misses a point that is left out of it by about 3 meV, on average.", "The bands have a gap of 2.88 eV, against a gap of 2.32 eV in r²SCAN with spin–orbit coupling.", "Within 0.3 eV of their bottom, the conduction bands have minima at Γ (one valley), at Γ (one valley, 0.03 eV higher), at R (2 valleys, shared by 2 bands, 0.16 eV higher), at Γ (one valley, 0.21 eV higher) and further off at other points. Valleys with a barrier of under 15 meV between them count as one. Where two bands cross, the interpolation can make the crossing look like a valley.", "The sums count the calculated bands' states within 1.2 eV of the band edges, with BoltzTraP2's limit on the Fermi function's argument (fd._FD_XMAX) set to 60. For the second set, our script finds the mean squared velocity at each energy in bins of 0.005 meV, on up to eight randomly shifted k-meshes.", "BoltzTraP2 interpolated the bands from 243 k-points that symmetry leaves distinct, and misses further points near the edges by about 1 meV. The crystal's lattice planes lie up to 10.9 Å apart, so each k-point near a band edge was put on a line of 16 across the zone, at right angles to those planes. As a check, the sums were repeated with lines of half as many, and with a Fourier series that is smoother from one line to the next, each time with other random shifts. That changes the given tables of Seebeck coefficients and conductivities by 5% or less, with a coefficient's size taken as at least 86 μV/K and at most 500.", "The remaining notes are on the crystal's structure and ground state.", "The crystal lies 6 meV per atom above another structure of this formula, one from OQMD in space group P2_1/c."]}, "run_times": {"this_property": ["r²SCAN single point, 2 runs (18 atoms): 14 s (36 k-points) and 15 s (64 k-points) on 4 vCPUs (AMD EPYC).", "r²SCAN single point with band energies (18 atoms, 36 k-points, bands at 29 k-points): 11 s on 16 vCPUs (AMD EPYC).", "r²SCAN single point with band energies (18 atoms, 36 k-points, bands at 6 k-points): 18 s on 4 vCPUs (AMD EPYC).", "r²SCAN+SOC single point with band energies, 4 runs (18 atoms, 36 k-points): from 9 s (bands at 4 k-points) to 2.2 min (bands at 59 k-points) on 16 vCPUs, summing to 2.8 min.", "Gaussian-process model of a hybrid's correction to the bands, 3 runs: 1 to 2 s each on 4 vCPUs (AMD EPYC), summing to 5 s.", "HSE06+SOC single point with band energies, 3 runs (18 atoms, 8 k-points, light settings): from 1.7 min to 3.3 min (both of those: bands at 9 k-points) on 32 vCPUs (Intel Xeon), summing to 7.2 min.", "r²SCAN+SOC single point with band energies, 3 runs (18 atoms, 36 k-points): from 1.9 min (bands at 65 k-points) to 2.2 min (bands at 66 k-points) on 16 vCPUs (Intel Xeon), summing to 6.1 min.", "BoltzTraP2, band interpolation and Boltzmann transport, 3 runs (18 atoms, 18 bands): from 15 s to 22 s (both of those: 243 irreducible k-points) on 4 vCPUs (AMD EPYC), summing to 53 s.", "BoltzTraP2, band interpolation and search for valleys (18 atoms, 18 bands, 53 irreducible k-points): 4 s on 4 vCPUs (AMD EPYC).", "Together these used 6.4 vCPU-hours."]}}